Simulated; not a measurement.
{"formula": "BaMg2Zr2O7", "space_group": "I4/mmm", "property": "Bader charges", "method": {"name": "r²SCAN, with Bader's analysis of the density", "program": "our DFT code", "known_error": "In our tests on over 100 crystals, our DFT code's and VASP's mean charges of an element differed by 0.01 e in the median, and by about 0.3 e at most, in perchlorates, where our DFT code's match a calculation with all the electrons."}, "notes": ["Sites are numbered by element in the order of the structure's list, and are given only where an element's atoms differ by 0.05 e or more.", "A Bader charge is not an oxidation state: in a salt it's usually smaller, and in an alloy it also counts how the atoms share the space.", "Our own script averages the atoms' charges, and gives any maximum of the density on a bond between two like atoms of a non-metal or metalloid to those atoms.", "The remaining notes are on the crystal's structure and ground state.", "The gap in r²SCAN is typically 20 to 30% too narrow, by our tests."], "structure": {"cell": {"a": 4.188, "c": 17.601}, "sites": [["Ba", "2a", 0, 0, 0], ["Mg", "4d", 0, 0.5, 0.25], ["Zr", "4e", 0, 0, 0.382], ["O", "2b", 0, 0, 0.5], ["O", "4e", 0, 0, 0.2624], ["O", "8g", 0, 0.5, 0.1228]], "relaxed_in": "r²SCAN", "starting_structure": "a calculated one from the Alexandria database"}, "values": {"mean_charges_e": {"Ba": 1.58, "Mg": 1.75, "Zr": 2.64, "O": -1.48}, "charges_of_unlike_sites_e": {"O1": -1.41, "O2": -1.62, "O3": -1.43}, "mean_basin_volumes_Å3": {"Ba": 22.9, "Mg": 4.8, "Zr": 9.8, "O": 14.6}}, "ground_state": {"method": "r²SCAN", "program": "our DFT code", "energy_above_hull_meV_per_atom": 68, "magnetic_order": "none"}, "run_times": {"this_property": ["Our DFT code, r²SCAN single point with Bader charges (12 atoms, 243 k-points): 12 s on 4 vCPUs (AMD EPYC)."]}}